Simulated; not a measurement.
{"formula": "Rb3Sn2(SO4)2Cl3", "space_group": "C2/m", "property": "lattice thermal conductivity", "of": {"temperature_K": 300}, "method": {"name": "the phonons' Boltzmann equation by relaxation times, with three-phonon and isotope scattering, and wave-like tunnelling between branches, on forces from r²SCAN", "program": "The DFT code and phono3py 4.13, with our own scripts for the force constants", "known_error": "In our tests near 300 K, some in PBEsol, crystals that were too anharmonic for this method or had imaginary modes came out at 0.3 to 4 times the measured value."}, "notes": ["The crystal is taken as perfectly ordered, and any mixing of its elements on one kind of site, as in a solid solution, would usually lower the conductivity, and greatly if their masses differ widely.", "An element's sites are numbered in the order in which the structure lists them.", "Wavevectors q are in the reciprocal axes of the conventional cell.", "The values leave out spin–orbit coupling.", "The remaining notes are on the crystal's structure and ground state.", "The gap in r²SCAN is typically 20 to 30% too narrow, by our tests."], "caution": "Some of these results are doubtful; see the notes after them.", "structure": {"cell": {"a": 21.33, "b": 5.209, "c": 6.977, "beta": 95.84}, "sites": [["Rb", "2a", 0, 0, 0], ["Rb", "4i", 0.2043, 0, 0.2385], ["Sn", "4i", 0.4149, 0, 0.41], ["S", "4i", 0.1734, 0, 0.7362], ["Cl", "2c", 0, 0, 0.5], ["Cl", "4i", 0.4099, 0, 0.7692], ["O", "4i", 0.1239, 0, 0.8659], ["O", "4i", 0.2368, 0, 0.8364], ["O", "8j", 0.1668, 0.2315, 0.6049]], "relaxed_in": "r²SCAN", "starting_structure": "a calculated one from the Open Quantum Materials Database"}, "values": {"conductivity_W_per_m_K": null}, "ground_state": {"method": "r²SCAN", "program": "dft", "energy_above_hull_meV_per_atom": 42, "magnetic_order": "none"}, "notes_on_the_results": {"notes": ["The conductivity isn't settled, since the fitted force constants give imaginary phonons, among them one of 19i cm⁻¹ at q = (1/2, 1/2, 0) (in the Brillouin zone of C2/m), with 66% of its kinetic energy on Cl (65% on Cl1) and 19% on Sn, so the crystal may be unstable at 0 K in this method, though the error from the fit or the k-points can be as large in a soft mode.", "With the imaginary modes simply left out, phono3py gives 0.44 W/(m K) at 300 K, as a mean over directions, with principal values from 0.30 to 0.61. That is by relaxation times and tunnelling, and without four-phonon scattering. It may be far off, and counts as no value. In our test in DFT, five real crystals with modes of up to 110i cm⁻¹ came out at 0.3 to 1.9 times their measured conductivities.", "A separate calculation of its harmonic spectrum, by frozen waves, found no imaginary mode at its own wavevectors."]}, "run_times": {"this_property": ["Drawing of randomly displaced supercells: 2 s on 4 vCPUs (AMD EPYC).", "r²SCAN single point, 54 runs: from 7 s (72 atoms, 4 k-points) to 50 s (90 atoms, 6 k-points) on 16 vCPUs, summing to 17 min.", "r²SCAN single point, 28 runs: from 26 s (54 atoms, 2 k-points) to 48 s (72 atoms, 2 k-points) on 4 vCPUs (Intel Xeon), summing to 17 min.", "r²SCAN DFPT permittivity and Born charges with their ground state (18 atoms, 30 k-points, further k-points of its own for the field's response): 34 s on 16 vCPUs (Intel Xeon).", "phono3py, harmonic phonons, after a fit of force constants to given forces (18 atoms, 378 q-points): 74 s on 16 vCPUs (AMD EPYC).", "phono3py, phonon Boltzmann transport by relaxation times with three-phonon scattering, after a fit of force constants to given forces (18 atoms, 378 q-points): 2.5 min on 16 vCPUs (AMD EPYC).", "Together these used 6.9 vCPU-hours."]}}